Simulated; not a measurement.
{"formula": "CsIOF4", "space_group": "Pnma", "property": "orbital make-up of the electronic states", "method": {"name": "r²SCAN, with Löwdin's projections of the states", "program": "our DFT code", "known_error": "In our tests on 61 crystals, our DFT code and VASP agreed within 0.05 eV on a centre and 1 point on a share nine times in ten, but another choice of orbitals often changes a share by 10 to 60% of itself, and typically moves a centre by 0.1 eV, or by 0.3 for an early metal's d and 0.7 for a metal's p."}, "notes": ["Our DFT code projects the states on free atoms' orbitals, made orthogonal by Löwdin's method, and our own script averages over energy, so counts and shares are approximate.", "A shell's centre is the mean energy of the middle 80% of its filled states, over all its element's atoms, and its marks are the means around their 10% and 90% points. Its count includes its share of the bonds, so a formally empty shell has one too.", "What a shell has below the lowest energy that is counted, as in the 2s bands of N, O and F, is left out, so its count can be short.", "Energies are from the valence-band top, and states are counted down to −12 eV, or −17 for Cs 5p. A shell may have gaps between its marks, so its centre is a mean and needn't be a level. Weight in a distant band can pull a mark far out, and the centre too.", "The shares of the highest filled and the lowest empty state are means over any states that are degenerate with them. Those within 0.3 eV can differ, since a flatter band nearby can outweigh that state.", "The rest of the states lies in shells that aren't named, such as most elements' outer s, or in no orbital, as between the atoms. Most metals' empty p shells aren't projected on, so their neighbours' counts and shares take in part of that weight.", "The empty d shell of Cs isn't projected on, so the other atoms' shares take in part of that weight.", "These states are calculated without spin–orbit coupling, which would split Cs 5p and I 5p.", "The remaining notes are on the crystal's structure and ground state.", "The gap of a halide in r²SCAN is typically 25 to 35% too narrow, by our tests.", "With spin–orbit coupling a gap in r²SCAN is usually too narrow, so it needn't be nearer the real one than the gap without."], "values": {"filled_shells": {"Cs 5p": {"electrons_per_atom": 6.0, "centre_eV": -4.58, "lower_mark_eV": -4.8, "upper_mark_eV": -3.5}, "I 5p": {"electrons_per_atom": 2.0, "centre_eV": -4.75, "lower_mark_eV": -6.8, "upper_mark_eV": -0.6}, "O 2p": {"electrons_per_atom": 4.9, "centre_eV": -0.91, "lower_mark_eV": -4.1, "upper_mark_eV": -0.1}, "F 2p": {"electrons_per_atom": 5.6, "centre_eV": -2.52, "lower_mark_eV": -5.2, "upper_mark_eV": -1.0}}, "shares_within_0.3_eV_of_the_valence_band_top_percent": {"O 2p": 54, "F 2p": 34, "I 5p": 5, "the rest": 8}, "shares_within_0.3_eV_of_the_conduction_band_bottom_percent": {"I 5p": 56, "F 2p": 23, "O 2p": 8, "the rest": 14}, "shares_of_the_highest_filled_state_percent": {"F 2p": 66, "I 5p": 12, "O 2p": 5, "the rest": 17}, "shares_of_the_lowest_empty_state_percent": {"I 5p": 53, "F 2p": 21, "O 2p": 8, "the rest": 18}}, "structure": {"cell": {"a": 6.166, "b": 6.057, "c": 15.399}, "sites": [["Cs", "4c", 0.2147, 0.25, 0.102], ["I", "4c", 0.2278, 0.25, 0.8378], ["O", "4c", 0.4877, 0.25, 0.6012], ["F", "8d", 0.098, 0.0162, 0.7613], ["F", "8d", 0.1529, 0.5207, 0.4159]], "relaxed_in": "r²SCAN", "starting_structure": "a measured one from the Crystallography Open Database"}, "ground_state": {"method": "r²SCAN", "program": "our DFT code", "energy_above_hull_meV_per_atom": 0, "magnetic_order": "none"}, "notes_on_the_results": {"notes": ["The highest energy at which Cs 5p holds most of the states is −4.35 eV, and the next band begins 0.20 eV above that."]}, "run_times": {"this_property": ["Our DFT code, r²SCAN single point with density of states (28 atoms, 48 k-points, 324-point k-mesh for the density of states): 46 s on 16 vCPUs (AMD EPYC)."]}}